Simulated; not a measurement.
{"formula": "MgRh2IrB", "space_group": "P4/mmm", "property": "electric field gradients and quadrupole couplings", "method": {"name": "r²SCAN", "program": "dft", "known_error": "These runs use's own PAW data, which differ from the ground state's."}, "notes": ["The gradients are for atoms at rest. Vzz is the tensor's principal value of largest size. A coupling is the size of eQVzz/h, for the isotope's tabulated quadrupole moment Q (Stone, IAEA, INDC(NDS)-0833, 2021).", "Spin–orbit coupling is left out, which can move the gradients at and beside Ir. In our tests it moved some heavy elements' by next to nothing, and Bi's in Bi₂Se₃ by over half."], "caution": "Some of these results are doubtful; see the notes after them.", "values": {"sites": {"Mg": {"Vzz_1e21_V_per_m2": 0.35, "asymmetry": 0.0, "isotope": "25Mg", "quadrupole_coupling_size_MHz": 1.69, "highest_NQR_line_MHz": 0.506}, "Rh": {"Vzz_1e21_V_per_m2": -4.4, "asymmetry": 0.73}, "Ir": {"Vzz_1e21_V_per_m2": -27.9, "asymmetry": 0.0, "Vzz_axis": "along c (towards a neighbouring B)", "isotope": "191Ir", "quadrupole_coupling_size_MHz": 551, "highest_NQR_line_MHz": 275}, "B": {"Vzz_1e21_V_per_m2": -0.34, "asymmetry": 0.0, "isotope": "11B", "quadrupole_coupling_size_MHz": 0.336, "highest_NQR_line_MHz": 0.168}}}, "structure": {"cell": {"a": 4.074, "c": 4.079}, "sites": [["Mg", "1a", 0, 0, 0], ["Rh", "2e", 0, 0.5, 0.5], ["Ir", "1c", 0.5, 0.5, 0], ["B", "1d", 0.5, 0.5, 0.5]], "relaxed_in": "r²SCAN", "starting_structure": "a calculated one from the Alexandria database"}, "ground_state": {"method": "r²SCAN", "program": "dft", "energy_above_hull_meV_per_atom": 76, "magnetic_order": "none"}, "notes_on_the_results": {"notes": ["By Löwdin's projections in the DFT code, Ir's d orbitals hold 8.06 electrons, and dxy + dx²−y² − (dxz + dyz)/2 − dz² is +0.42, with z along the axis of Vzz. These counts move charge from anions to cations, so they compare only between sites with like neighbours, and to about 0.03 electron. A positive imbalance makes Vzz more positive, but uneven p orbitals, which aren't counted, often outweigh it.", "The gradient at Ir is less sure than the known error says.", "At Mg, Rh and B, a coarser mesh of k-points may change the gradient by up to a quarter, or by 0.04 × 10²¹ V/m² where it is small."]}, "run_times": {"this_property": ["r²SCAN single point with electric field gradients (5 atoms, 5,488 k-points): 26 s on 4 vCPUs (Intel Xeon).", "r²SCAN single point with electric field gradients on a coarser k-mesh as a check (5 atoms, 2,662 k-points): 9 s on 4 vCPUs (AMD EPYC).", "r²SCAN single point (5 atoms, 1,296 k-points): 11 s on 4 vCPUs (AMD EPYC).", "Together these used 3.1 vCPU-minutes."]}}